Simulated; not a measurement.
{"formula": "CaPt2Si4", "space_group": "Pnma", "property": "optical response and colour of a metal", "method": {"name": "r²SCAN", "program": "dft", "known_error": "In our tests on 21 metals, its reflectance near 633 nm missed the measured one by 4 percentage points in the median, but by 19 to 28 in copper, TiN and AuAl₂, and in an earlier test by 38 in VN."}, "notes": ["The spectrum is that of independent particles, without local fields or spin–orbit coupling. The free electrons' damping isn't calculated, but taken as 0.1 eV. The transitions between bands are smeared by 0.1 eV, and their lifetimes, which would smooth peaks and dips, are left out.", "A reflectance is a flat surface's at normal incidence, and the colour is that of its mirror reflection in daylight. They and ε are means over polarisations. The film is free-standing and has that mean ε, and the sunlight is AM1.5G. The sphere is far smaller than the wavelength, and a value for a range is a mean over photon energy.", "The lowest plasmon is taken as the first energy at which ε₁ rises through zero with an ε₂ under 2, or under 5 if that zero is sharp. The strongest peak of energy loss can lie far higher. Over 8 eV ε₁ often grazes zero, so the plasmon can be many eV wide, and another zero could have counted. Its energy hasn't been tested against measurement."], "structure": {"cell": {"a": 16.303, "b": 4.263, "c": 6.487}, "sites": [["Ca", "4c", 0.1428, 0.25, 0.0125], ["Pt", "4c", 0.2119, 0.25, 0.5375], ["Pt", "4c", 0.471, 0.25, 0.7481], ["Si", "4c", 0.0627, 0.25, 0.454], ["Si", "4c", 0.3111, 0.25, 0.2313], ["Si", "4c", 0.3197, 0.25, 0.8315], ["Si", "4c", 0.4627, 0.25, 0.361]], "relaxed_in": "r²SCAN", "starting_structure": "a calculated one from the Alexandria database"}, "values": {"unscreened_plasma_energy_of_free_electrons_eV": 1.95, "least_unscreened_plasma_energy_over_polarisations_eV": 1.65, "polarisation_of_plasmon_and_onset": "along c", "lowest_plasmon_eV": 18.77, "interband_onset_eV": null, "reflectance_percent": {"450 nm": 50, "550 nm": 49, "633 nm": 49, "650 nm": 49}, "permittivity_at_633_nm": {"ε1": 12, "ε2": 20}, "interband_ε2": {"0.5 eV": 48, "0.75 eV": 29, "1 eV": 23, "1.25 eV": 20, "1.5 eV": 20, "2 eV": 20, "3 eV": 19, "5 eV": 9.6}, "colour_CIELAB": {"L*": 76, "a*": 0, "b*": 0, "C*": 0}, "sunlight_absorbed_by_an_opaque_piece_percent": 50, "daylight_through_a_10_nm_film_percent": 21, "width_of_hyperbolic_range_eV": 0.0, "absorption_of_a_small_sphere_in_water_um2_per_um3": {"400 to 700 nm": 9.9, "700 to 1350 nm": 4.3}, "mean_interband_ε2_from_800_to_2500_nm": 26}, "ground_state": {"method": "r²SCAN", "program": "dft", "energy_above_hull_meV_per_atom": 106, "magnetic_order": "none"}, "notes_on_the_results": {"notes": ["The free electrons' plasma energy is 1.95 eV (1.7 along a, 2.0 along b and 2.2 along c). The plasmon is given for light polarised along c, where the crystal conducts best. That polarisation's ε₁ first rises through zero at 0.17 eV, but with an ε₂ of 174 that is too damped to count as a plasmon. The lowest zero that is sharp, or has little loss, is the plasmon at 18.77 eV.", "For light polarised along c, the ε₂ of the transitions between bands is already over 1 at 0.3 eV, the lowest energy that is looked at, so no onset is given. A clear window, in which it stays under 1 just above the plasmon, is looked for only where the plasmon lies under 5 eV.", "At 633 nm, depending on the polarisation, it reflects 50% along a, 50% along b and 47% along c, a contrast of 3 points.", "The absorption of a small sphere of it in water has no strong, clear peak between 0.5 and 5 eV, but rises to 55 μm² per μm³ by 5 eV. The sphere's plasmon needs ε₁ near −3.5 and a small ε₂.", "From 6.06 eV to 6.80 eV, ε₁ is negative for one polarisation and positive for another, and that is the widest of several such stretches. But to count as hyperbolic it has to be larger in size than ε₂ in both, and no such range is 0.05 eV wide. Within that stretch it comes nearest at 6.28 eV, where ε is 0.63 + 7.2i along a, −1.2 + 7.7i along b and 0.24 + 8.0i along c."]}, "run_times": {"this_property": ["r²SCAN single point with independent-particle optics (28 atoms, 140 k-points, 70-point k-mesh for the optics, 320 bands, k·p interpolation between the k-points): 2.0 min on 16 vCPUs (Intel Xeon)."]}}